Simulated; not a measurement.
{"formula": "C3H4BrN3O3Pb", "space_group": "Pna2_1", "property": "band gap", "method": {"name": "HSE06, without phonons or spin–orbit coupling, but for the values that name the coupling", "program": "dft", "known_error": "In our tests on crystals other than halides to which it gave 4 to 6 eV, HSE06 missed 14 measured band gaps by 0.4 eV on average, nearly always too narrow, and 28 edges of absorption by as much, either way."}, "notes": ["HSE06's band edges were sought on its k-mesh, at points where the ground state's bands lie at or near their edges, and where its own levels pointed to a narrower gap. So a place that symmetry doesn't fix is usually taken from those bands, and is only rough.", "The change that spin–orbit coupling makes to the gap is from HSE06 made self-consistent with it.", "In our tests on five halides of Tl or Pb, HSE06's gap with the coupling was 0.4 to 1.0 eV narrower than the measured one.", "Coordinates of k are in the reciprocal axes of the conventional cell."], "structure": {"cell": {"a": 8.482, "b": 14.982, "c": 5.764}, "sites": [["Pb", "4a", 0.1961, 0.0788, 0], ["C", "4a", 0.0163, 0.2842, 0.0994], ["C", "4a", 0.0476, 0.7454, 0.3719], ["C", "4a", 0.098, 0.824, 0.0791], ["O", "4a", 0.0414, 0.6458, 0.6836], ["O", "4a", 0.0763, 0.4605, 0.5234], ["O", "4a", 0.1198, 0.2351, 0.1909], ["N", "4a", 0.0047, 0.8213, 0.263], ["N", "4a", 0.1609, 0.7014, 0.2633], ["N", "4a", 0.1924, 0.7527, 0.0785], ["H", "4a", 0.0438, 0.4177, 0.4036], ["H", "4a", -0.0213, 0.489, 0.5698], ["H", "4a", 0.1, 0.8744, 0.945], ["H", "4a", 0.2241, 0.2374, 0.4539], ["Br", "4a", 0.1771, -0.0114, 0.5446]], "relaxed_in": "r²SCAN+rVV10", "starting_structure": "a measured one from the Crystallography Open Database"}, "values": {"band_gap_eV": 4.3, "gap_type": "direct", "valence_top_at": "near k = (0, 0, 0.48)", "conduction_bottom_at": "near k = (0, 0, 0.48)", "least_direct_gap_eV": 4.3, "band_gap_with_spin_orbit_eV": 4.2, "gap_type_with_spin_orbit": "indirect, but nearly direct", "least_direct_gap_with_spin_orbit_eV": 4.21}, "ground_state": {"method": "r²SCAN+rVV10", "program": "dft", "energy_above_hull_meV_per_atom": 138, "band_gap_eV": 3.44, "band_gap_with_spin_orbit_eV": 3.37, "magnetic_order": "none"}, "notes_on_the_results": {"notes": ["The conduction bands are as low at the zone-boundary point k = (0, 0.5, 0.5), to within 0.01 eV."]}, "run_times": {"this_property": ["HSE06 single point with band energies (60 atoms, 8 k-points, bands at 5 k-points): 39 s on 32 vCPUs (AMD EPYC).", "HSE06 single point with band energies (60 atoms, 6 k-points, bands at 2 k-points): 43 s on 16 vCPUs (Intel Xeon).", "HSE06+SOC single point with band energies (60 atoms, 6 k-points, bands at 2 k-points): 3.1 min on 32 vCPUs (AMD EPYC).", "Together these used 2.2 vCPU-hours."]}}